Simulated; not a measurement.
{"defect": "a vacancy of O", "place": "2.1 Å into the orthorhombic Hf₀.₅Zr₀.₅O₂ from interface 1, orthorhombic Hf₀.₅Zr₀.₅O₂(100) under amorphous Al₂O₃", "stack": "orthorhombic Hf₀.₅Zr₀.₅O₂(100) on amorphous Al₂O₃", "series": ["the O vacancy in a stack of orthorhombic Hf₀.₅Zr₀.₅O₂(100) on amorphous Al₂O₃, by its depth at interface 1, orthorhombic Hf₀.₅Zr₀.₅O₂(100) under amorphous Al₂O₃"], "model": "The clean cell has 285 atoms and is 11.3 × 11.3 Å in the plane. It repeats 13 Å of orthorhombic Hf₀.₅Zr₀.₅O₂ and 11 Å of amorphous Al₂O₃, with no vacuum. The periodic stack has 13 Å of orthorhombic Hf₀.₅Zr₀.₅O₂(100), at its own lattice, and 11 Å of amorphous Al₂O₃, with two abrupt interfaces and no hydrogen. The crystal's longest axis is normal to the interfaces, so it is polarised along them, and not across them. The glass was melted and quenched between the crystal's faces, with springs to keep the crystal whole, on the learned potential NEP89, and then annealed on the learned potential PET-MAD, while a restraint kept the layers from polarising along the normal. This one was chosen from 8 that r²SCAN relaxed, by their energies, gaps, built-in fields and odd coordinations. It was made with Hf, of which Zr then replaced half, in an ordered pattern. r²SCAN aged it by keeping whichever of 322 local disturbances lowered it, and relaxed its atoms and its period. The disorder of so small a cell leaves a built-in field of about 0.3 V/nm in the orthorhombic Hf₀.₅Zr₀.₅O₂, in r²SCAN. It is one model of many possible local structures.", "method": "Plane-wave PAW DFT in our DFT code, with waves that fade out about a cutoff of 510 eV and end at 561, the one k-point (¼, ¼, ¼) and 0.01 eV of Gaussian smearing. The meta-GGA r²SCAN and the screened hybrid HSE06 each relaxed all the atoms, at a fixed lattice. The learned potential PET-MAD, which knows no charge, relaxed 34 starts near this site and proposed 4 forms. Rough neutral single points, and then the relaxed states' orbitals, suggested which charges could be stable with the Fermi level between about 0.0 and 5.8 eV on HSE06's scale below. No charge past ±4 was tried, nor past ±2 in a cell that differs from the clean one only by an O atom or an added H. r²SCAN relaxed the likeliest forms, and some that were built by rule, with the charge +2, +1, 0, −1 or −2. In each charge that it held, it also relaxed any new form among the lowest two that another learned potential found from those forms and 32 or more distortions. That search had two rounds, whose starts and forms are counted together, repeats included. The second had more and other distortions, and handed up to twice as many forms to r²SCAN. HSE06 relaxed the lowest of them and further starts, with the charge +2, +1, 0, −1 or −2. Each charge's lowest state was then solved again, in every functional, with a free spin and a search for lower electronic states. A charge counts only if it stays at the defect. Its periodic images are removed by this study's own solution of Komsa and Pasquarello's model, with a Gaussian charge and a fitted dipole between layers of calculated permittivity, lined up at the far atoms. As a check, HSE06 relaxed each state again in a cell of twice the area, without that search. A layer's band edges are calculated apart, in the same functional on a k-mesh, and lined up by the potential at its inner atoms. They are the bulk material's, and lack a thin layer's confinement, though a monolayer's are those of the lone sheet. A crystal's have r²SCAN's shift from spin–orbit coupling, which nothing else has, and a glass's lie in the tails of its bands. No energy has vibrations or temperature.", "known_errors": "Against 10 measured levels of dangling bonds at Si and SiC under SiO₂, HSE06 was 0.58 eV off on average (28% of the gap). That failed our check, as it did no better between like cases than predicting no change. On Si its +1/0 levels were on average 0.31 eV too low (28%), and its 0/−1 levels 0.13 eV too high (12%). On SiC those of a C adatom over a second-layer C, which may not be the measured centre, were 2.01 eV too high (62%). Against 46 measured levels of main-group defects in bulk crystals, placed in the middle of such stacks' channels, HSE06 gave a value for 43, and was 0.13 eV off on average (7% of the gap). That missed our marks, but beat predicting no change between like cases. Against 24 measured levels of transition metals placed likewise, HSE06 was 0.18 eV off on average (13% of the gap). That passed our check. Against 9 measured levels in insulators, which are less surely assigned, HSE06 gave a value for 7, and was 0.54 eV off on average (8% of the insulator's calculated gap), mostly too low. That missed our marks, but beat predicting no change between like cases. Against 36 measured valence offsets at insulators, HSE06 was 0.73 eV off on average (36% of their size), mostly too low. That missed our marks, but beat predicting no change between like cases. HSE06's isotropic hyperfine couplings were a median of 22% from 9 measured ones. That missed our marks, but beat predicting no change between like cases. A 4×4 k-mesh moved r²SCAN's formation energies of seven defects by up to 0.03 eV (about 1%) in a stack on Si that is 12 Å wide, and a Si vacancy's by 0.18 eV (about 5%) in one of 11 Å. The search for forms had one round unless the method says two, and it can miss a lower one, above all in a glass. After one round, a harder search put some charge over 0.1 eV lower in r²SCAN in 18 of 70 random defects, by 0.55 eV on average (19% of those formation energies) and up to 1.3. After two, a third round did so in 8 of 50 others, by 0.47 eV on average (23% of those formation energies) and up to 1.0. A state with fewer than two unpaired electrons had our DFT code's light search for lower electronic states, and its standard one lowered none of 180 such states. In 139 defects, VASP's r²SCAN levels on the same structures differed by 0.02 eV on average (0.8% of the first layer's HSE06 gap).", "notes": ["In HSE06 the valence band of amorphous Al₂O₃ reaches into the gap of orthorhombic Hf₀.₅Zr₀.₅O₂, to 0.29 eV, so a level or a Fermi level under that lies in that band."], "conventions": "Edges, levels and orbitals count from each functional's own valence edge of orthorhombic Hf₀.₅Zr₀.₅O₂, where that layer comes nearest to the defect. A formation energy has the Fermi level there, and exchanges atoms with O₂ molecules. Atoms keep their numbers in the clean stack. The near atoms' places count from the defect's centre, with z across the layers. Each is at its periodic image nearest that, so a bond may cross the cell's edge. An IAO charge is an atom's charge in our DFT code's intrinsic atomic orbitals. A distortion includes any shift of whole layers against each other, which so small a cell can exaggerate.", "the_site_in_the_clean_stack_in_HSE06": {"atoms": [{"atom": "O130", "bonds_angstrom": ["Hf 2.072", "Zr 2.098", "Hf 2.151"], "bond_angles_degrees": [107.7, 125.2, 125.7], "iao_charge": -0.79}], "distances_between_its_neighbours_angstrom": [3.43, 3.71, 3.75]}, "band_edges_eV": {"HSE06": {"orthorhombic Hf₀.₅Zr₀.₅O₂": {"valence": 0.0, "conduction": 5.57}, "amorphous Al₂O₃": {"valence": 0.29, "conduction": 5.73}}, "HISS": {"orthorhombic Hf₀.₅Zr₀.₅O₂": {"valence": 0.0, "conduction": 6.44}, "amorphous Al₂O₃": {"valence": 0.28, "conduction": 6.79}}, "TASK": {"orthorhombic Hf₀.₅Zr₀.₅O₂": {"valence": 0.0, "conduction": 5.2}, "amorphous Al₂O₃": {"valence": 0.39, "conduction": 6.51}}, "r²SCAN": {"orthorhombic Hf₀.₅Zr₀.₅O₂": {"valence": 0.0, "conduction": 4.45}, "amorphous Al₂O₃": {"valence": 0.37, "conduction": 4.74}}, "G₀W₀ from HSE06, in the bulk crystal, on HSE06's scale, with no like correction to the defect's levels": {"known_error": "G₀W₀'s edges aren't shown to be better than the hybrids'. It has no vertex terms or vibrations, its gap of Si is 1.41 eV, or 26% over the 1.12 measured at room temperature, and a start from r²SCAN made seven crystals' gaps 6 to 15% narrower.", "orthorhombic Hf₀.₅Zr₀.₅O₂": {"valence": -0.77, "conduction": 5.62}}}, "lowest held charges as the Fermi level rises through the gap of orthorhombic Hf₀.₅Zr₀.₅O₂": {"HSE06": ["+2", "+1", "0", "−2"], "HISS": ["+2", "+1", "0", "−2"], "TASK": ["+2", "+1", "0", "−2"], "r²SCAN": ["+2", "+1", "0"]}, "charge_transition_levels": [{"charges": "+2/+1", "eV": {"HSE06": 4.11, "HISS": 4.72, "TASK": 3.84, "r²SCAN": 3.34}, "against orthorhombic Hf₀.₅Zr₀.₅O₂": {"in the gap": ["HSE06", "HISS", "TASK", "r²SCAN"]}, "in_HSE06": {"both_charges_can_be_the_lowest": true, "mass_weighted_distortion_angstrom_root_u": 3.6, "from the edges of orthorhombic Hf₀.₅Zr₀.₅O₂, eV": {"over_valence": 4.11, "under_conduction": 1.46}, "from the edges of amorphous Al₂O₃, eV": {"over_valence": 3.82, "under_conduction": 1.62}, "at the fixed atoms of charge +2": {"vertical_level_eV": 5.28, "relaxation_energy_eV": 1.17}, "at the fixed atoms of charge +1": {"vertical_level_eV": 2.85, "relaxation_energy_eV": 1.26}, "eV in a cell of twice the area": 4.12}}, {"charges": "+1/0", "eV": {"HSE06": 4.44, "HISS": 5.12, "TASK": 4.17, "r²SCAN": 3.71}, "against orthorhombic Hf₀.₅Zr₀.₅O₂": {"in the gap": ["HSE06", "HISS", "TASK", "r²SCAN"]}, "in_HSE06": {"both_charges_can_be_the_lowest": true, "mass_weighted_distortion_angstrom_root_u": 3.4, "from the edges of orthorhombic Hf₀.₅Zr₀.₅O₂, eV": {"over_valence": 4.44, "under_conduction": 1.13}, "from the edges of amorphous Al₂O₃, eV": {"over_valence": 4.15, "under_conduction": 1.29}, "at the fixed atoms of charge +1": {"vertical_level_eV": 5.43, "relaxation_energy_eV": 0.99}, "at the fixed atoms of charge 0": {"vertical_level_eV": 3.35, "relaxation_energy_eV": 1.09}, "eV in a cell of twice the area": 4.44}}, {"charges": "0/−1", "eV": {"HSE06": 5.51, "HISS": 6.28, "TASK": 5.08, "r²SCAN": 4.66}, "against orthorhombic Hf₀.₅Zr₀.₅O₂": {"in the gap": ["HSE06", "HISS", "TASK"], "over the conduction edge": ["r²SCAN"]}, "in_HSE06": {"both_charges_can_be_the_lowest": false, "mass_weighted_distortion_angstrom_root_u": 4.2, "from the edges of orthorhombic Hf₀.₅Zr₀.₅O₂, eV": {"over_valence": 5.51, "under_conduction": 0.05}, "from the edges of amorphous Al₂O₃, eV": {"over_valence": 5.22, "under_conduction": 0.21}, "at the fixed atoms of charge −1": {"vertical_level_eV": 4.34, "relaxation_energy_eV": 1.17}, "eV in a cell of twice the area": 5.52}}, {"charges": "0/−2", "eV": {"HSE06": 5.33, "HISS": 6.12, "TASK": 4.93, "r²SCAN": 4.51}, "against orthorhombic Hf₀.₅Zr₀.₅O₂": {"in the gap": ["HSE06", "HISS", "TASK"], "over the conduction edge": ["r²SCAN"]}, "in_HSE06": {"both_charges_can_be_the_lowest": true, "mass_weighted_distortion_angstrom_root_u": 6.9, "note": "The two charges differ in their bonds, so the distortion and any relaxation energy include that rebonding, which may have a barrier.", "from the edges of orthorhombic Hf₀.₅Zr₀.₅O₂, eV": {"over_valence": 5.33, "under_conduction": 0.24}, "from the edges of amorphous Al₂O₃, eV": {"over_valence": 5.04, "under_conduction": 0.4}, "eV in a cell of twice the area": 5.32}}, {"charges": "−1/−2", "eV": {"HSE06": 5.15, "HISS": 5.96, "TASK": 4.78, "r²SCAN": 4.37}, "against orthorhombic Hf₀.₅Zr₀.₅O₂": {"in the gap": ["HSE06", "HISS", "TASK", "r²SCAN"]}, "in_HSE06": {"both_charges_can_be_the_lowest": false, "mass_weighted_distortion_angstrom_root_u": 4.6, "note": "The two charges differ in their bonds, so the distortion and any relaxation energy include that rebonding, which may have a barrier.", "from the edges of orthorhombic Hf₀.₅Zr₀.₅O₂, eV": {"over_valence": 5.15, "under_conduction": 0.42}, "from the edges of amorphous Al₂O₃, eV": {"over_valence": 4.86, "under_conduction": 0.58}, "at the fixed atoms of charge −2": {"vertical_level_eV": 4.21, "relaxation_energy_eV": 0.94}, "eV in a cell of twice the area": 5.11}}], "U = E(q+1) + E(q−1) − 2E(q), in eV, by q": {"+1": {"HSE06": 0.33, "HISS": 0.4, "TASK": 0.33, "r²SCAN": 0.38}, "0": {"HSE06": 1.07, "HISS": 1.16, "TASK": 0.91, "r²SCAN": 0.95}, "−1": {"HSE06": -0.36, "HISS": -0.32, "TASK": -0.3, "r²SCAN": -0.3}}, "charge_states": [{"charge": "+2", "formation_energy_eV": {"HSE06": -2.32, "HISS": -3.17, "r²SCAN": -0.57}, "in_HSE06": {"net_spin_moment_mu_B": 0, "atoms": [{"atom": "Hf47", "bonds_angstrom": {"O274": 1.957, "O137": 2.034, "O120": 2.089, "O253": 2.102, "O110": 2.124, "O261": 2.186}, "iao_charge": 1.54, "iao_charge_in_the_clean_stack": 1.58}, {"atom": "Zr42", "bonds_angstrom": {"O131": 2.002, "O114": 2.098, "O94": 2.106, "O227": 2.147, "O149": 2.147, "O107": 2.175}, "iao_charge": 1.63, "iao_charge_in_the_clean_stack": 1.64}, {"atom": "Hf38", "bonds_angstrom": {"O82": 1.991, "O80": 2.007, "O99": 2.088, "O107": 2.121, "O70": 2.236, "O115": 2.251}, "iao_charge": 1.55, "iao_charge_in_the_clean_stack": 1.57}], "distances_across_the_defect_angstrom": {"Zr42–Hf38": 3.83, "Hf47–Zr42": 4.03, "Hf47–Hf38": 4.16}, "largest_move_of_a_host_atom_angstrom": {"within 5 Å": 0.61, "beyond": 0.12}, "localised_orbitals": [{"eV": 5.03, "spin": "both", "filling": 0.0, "share_on_the_near_atoms": 0.77, "largest_shares": {"Zr42": 0.28, "Hf47": 0.09, "O137": 0.06, "O94": 0.05}}], "included_correction_for_periodic_images_eV": 0.19, "near_atoms_angstrom": {"O137": [-0.78, -1.53, 1.02], "O107": [-1.8, 1.25, -0.48], "Zr42": [-0.28, 2.11, 0.81], "Hf47": [1.25, -1.61, 1.07], "O82": [0.35, -0.4, -2.32], "Hf38": [-1.56, -0.42, -1.77], "O94": [0.89, 2.17, -0.94], "O110": [2.4, -0.75, -0.5], "O149": [-1.49, 0.94, 2.13], "O227": [1.65, 1.76, 1.7], "Zr31": [2.08, 0.82, -1.94], "O253": [0.67, -0.63, 2.84], "O99": [-1.5, -2.43, -1.22], "Al180": [-1.11, -0.95, 2.79], "O120": [1.26, -3.07, -0.42], "O115": [-3.32, -0.82, -0.42], "Hf49": [-3.34, 0.64, 1.09], "O261": [2.96, -0.81, 2.17], "O70": [-1.79, 1.25, -3.24], "O114": [-1.04, 3.77, -0.22], "O274": [1.55, -3.22, 2.13], "O131": [-0.61, 3.43, 2.28], "O80": [-2.97, -0.99, -3.07]}}, "change of HSE06's formation energy in a cell of twice the area, eV": 0.0}, {"charge": "+1", "formation_energy_eV": {"HSE06": 1.79, "HISS": 1.55, "r²SCAN": 2.77}, "in_HSE06": {"net_spin_moment_mu_B": 1, "atoms": [{"atom": "Hf47", "bonds_angstrom": {"O274": 2.02, "O137": 2.044, "O120": 2.1, "O253": 2.106, "O110": 2.149, "O261": 2.219}, "iao_charge": 1.46, "iao_charge_in_the_clean_stack": 1.58}, {"atom": "Zr42", "bonds_angstrom": {"O131": 2.054, "O94": 2.102, "O227": 2.157, "O114": 2.184, "O107": 2.19, "O149": 2.201}, "iao_charge": 1.45, "iao_charge_in_the_clean_stack": 1.64}, {"atom": "Hf38", "bonds_angstrom": {"O82": 2.0, "O80": 2.027, "O99": 2.081, "O107": 2.113, "O70": 2.256, "O115": 2.273}, "iao_charge": 1.5, "iao_charge_in_the_clean_stack": 1.57}], "distances_across_the_defect_angstrom": {"Zr42–Hf38": 3.68, "Hf47–Zr42": 3.8, "Hf47–Hf38": 3.99}, "largest_move_of_a_host_atom_angstrom": {"within 5 Å": 0.33, "beyond": 0.1}, "hirshfeld_spins": {"Zr42": 0.32, "Hf47": 0.21, "Hf38": 0.09, "Zr31": 0.06}, "hyperfine_couplings_MHz": [{"atom": "Hf47", "isotope": "Hf-177", "isotropic": 110.9, "principal_values": [98.3, 101.5, 133.0]}, {"atom": "Zr42", "isotope": "Zr-91", "isotropic": -80.5, "principal_values": [-113.3, -66.8, -61.2]}, {"atom": "Hf38", "isotope": "Hf-177", "isotropic": 20.0, "principal_values": [16.2, 17.6, 26.1]}, {"atom": "O137", "isotope": "O-17", "isotropic": -15.9, "principal_values": [-24.8, -11.6, -11.3]}], "localised_orbitals": [{"eV": 3.29, "spin": "up", "filling": 1.0, "share_on_the_near_atoms": 0.88, "largest_shares": {"Zr42": 0.27, "Hf47": 0.17, "O137": 0.07, "Hf38": 0.06}}, {"eV": 5.2, "spin": "down", "filling": 0.0, "share_on_the_near_atoms": 0.78, "largest_shares": {"Zr42": 0.2, "Hf47": 0.13, "Zr31": 0.08, "Hf38": 0.07}}], "included_correction_for_periodic_images_eV": 0.05, "near_atoms_angstrom": {"Hf47": [1.17, -1.51, 1.0], "Zr42": [-0.23, 2.01, 0.76], "O137": [-0.85, -1.76, 1.16], "Hf38": [-1.52, -0.39, -1.73], "O107": [-1.88, 1.3, -0.51], "O82": [0.36, -0.4, -2.4], "O94": [0.92, 2.23, -0.99], "O110": [2.47, -0.78, -0.55], "O149": [-1.53, 0.89, 2.14], "Zr31": [2.07, 0.82, -1.92], "O253": [0.64, -0.63, 2.84], "O227": [1.68, 1.8, 1.73], "O99": [-1.47, -2.4, -1.21], "Al180": [-1.14, -1.0, 2.83], "O120": [1.26, -3.03, -0.45], "O115": [-3.3, -0.84, -0.39], "Hf49": [-3.36, 0.63, 1.1], "O261": [2.93, -0.8, 2.15], "O70": [-1.77, 1.27, -3.24], "O114": [-1.02, 3.77, -0.27], "O274": [1.52, -3.17, 2.09], "O131": [-0.63, 3.38, 2.24], "O80": [-2.95, -0.97, -3.04]}}, "change of HSE06's formation energy in a cell of twice the area, eV": 0.0, "higher_forms_without_the_electronic_search": {"r²SCAN": [{"eV_higher": 1.02, "net_spin_moment_mu_B": 1, "new_bonds_angstrom": {"Hf47–O227": 2.22, "Al192–O253": 1.96}, "broken_bonds_angstrom": {"Hf46–O227": 3.32}}]}}, {"charge": "0", "formation_energy_eV": {"HSE06": 6.22, "HISS": 6.67, "r²SCAN": 6.48}, "in_HSE06": {"net_spin_moment_mu_B": 0, "atoms": [{"atom": "Hf47", "bonds_angstrom": {"O137": 2.058, "O274": 2.103, "O120": 2.107, "O253": 2.108, "O110": 2.163, "O261": 2.256}, "iao_charge": 1.39, "iao_charge_in_the_clean_stack": 1.58}, {"atom": "Zr42", "bonds_angstrom": {"O94": 2.077, "O131": 2.104, "O227": 2.159, "O107": 2.185, "O114": 2.234, "O149": 2.273}, "iao_charge": 1.36, "iao_charge_in_the_clean_stack": 1.64}, {"atom": "Hf38", "bonds_angstrom": {"O82": 2.001, "O99": 2.08, "O80": 2.101, "O107": 2.121, "O115": 2.296, "O70": 2.301}, "iao_charge": 1.42, "iao_charge_in_the_clean_stack": 1.57}], "distances_across_the_defect_angstrom": {"Zr42–Hf38": 3.51, "Hf47–Zr42": 3.65, "Hf47–Hf38": 3.77}, "largest_move_of_a_host_atom_angstrom": {"within 5 Å": 0.21, "beyond": 0.06}, "localised_orbitals": [{"eV": 3.67, "spin": "both", "filling": 1.0, "share_on_the_near_atoms": 0.88, "largest_shares": {"Zr42": 0.23, "Hf47": 0.18, "Hf38": 0.11, "Zr31": 0.07}}], "included_correction_for_periodic_images_eV": 0.0, "near_atoms_angstrom": {"Hf47": [1.11, -1.43, 0.92], "Zr42": [-0.21, 1.97, 0.7], "Hf38": [-1.44, -0.35, -1.64], "O137": [-0.88, -1.87, 1.22], "O107": [-1.94, 1.37, -0.5], "O82": [0.36, -0.42, -2.5], "O94": [0.92, 2.29, -1.02], "O110": [2.53, -0.8, -0.58], "O149": [-1.55, 0.87, 2.17], "Zr31": [1.99, 0.79, -1.86], "O253": [0.63, -0.62, 2.81], "O227": [1.68, 1.83, 1.72], "O99": [-1.44, -2.38, -1.2], "Al180": [-1.15, -1.02, 2.84], "O120": [1.27, -2.99, -0.47], "O115": [-3.28, -0.84, -0.36], "Hf49": [-3.37, 0.63, 1.11], "O261": [2.91, -0.79, 2.12], "O70": [-1.75, 1.3, -3.22], "O114": [-1.02, 3.8, -0.3], "O274": [1.5, -3.15, 2.06], "O131": [-0.65, 3.36, 2.21], "O80": [-2.91, -0.95, -3.01]}}, "change of HSE06's formation energy in a cell of twice the area, eV": 0.0}, {"charge": "−1", "formation_energy_eV": {"HSE06": 11.74, "HISS": 12.95, "r²SCAN": 11.15}, "in_HSE06": {"net_spin_moment_mu_B": 1, "atoms": [{"atom": "Hf47", "bonds_angstrom": {"O137": 2.057, "O274": 2.081, "O120": 2.106, "O253": 2.111, "O110": 2.133, "O261": 2.251}, "iao_charge": 1.41, "iao_charge_in_the_clean_stack": 1.58}, {"atom": "Zr42", "bonds_angstrom": {"O94": 2.043, "O131": 2.107, "O107": 2.16, "O227": 2.19, "O114": 2.202, "O149": 2.329}, "iao_charge": 1.38, "iao_charge_in_the_clean_stack": 1.64}, {"atom": "Hf38", "bonds_angstrom": {"O82": 2.011, "O99": 2.138, "O80": 2.148, "O107": 2.163, "O70": 2.279, "O115": 2.3}, "iao_charge": 1.29, "iao_charge_in_the_clean_stack": 1.57}, {"atom": "Zr31", "bonds_angstrom": {"O94": 2.075, "O82": 2.107, "O110": 2.117, "O57": 2.193, "O68": 2.439, "O112": 2.5, "O74": 2.595}, "iao_charge": 1.21, "iao_charge_in_the_clean_stack": 1.64}], "distances_across_the_defect_angstrom": {"Zr42–Hf38": 3.45, "Hf47–Zr42": 3.7, "Hf47–Hf38": 3.78}, "largest_move_of_a_host_atom_angstrom": {"within 5 Å": 0.39, "beyond": 0.13}, "hirshfeld_spins": {"Zr31": 0.37, "Hf38": 0.21}, "hyperfine_couplings_MHz": [{"atom": "Zr31", "isotope": "Zr-91", "isotropic": 16.0, "principal_values": [-4.5, 21.3, 31.4]}, {"atom": "Hf38", "isotope": "Hf-177", "isotropic": -18.7, "principal_values": [-27.0, -25.2, -3.9]}, {"atom": "O94", "isotope": "O-17", "isotropic": -5.3, "principal_values": [-19.7, 1.8, 2.0]}, {"atom": "Hf47", "isotope": "Hf-177", "isotropic": 16.6, "principal_values": [14.2, 15.9, 19.7]}], "localised_orbitals": [{"eV": 3.25, "spin": "up", "filling": 1.0, "share_on_the_near_atoms": 0.89, "largest_shares": {"Zr42": 0.19, "Zr31": 0.17, "Hf38": 0.15, "Hf47": 0.12}}, {"eV": 3.47, "spin": "down", "filling": 1.0, "share_on_the_near_atoms": 0.89, "largest_shares": {"Zr42": 0.21, "Zr31": 0.15, "Hf47": 0.15, "Hf38": 0.13}}, {"eV": 4.64, "spin": "up", "filling": 1.0, "share_on_the_near_atoms": 0.79, "largest_shares": {"Zr31": 0.3, "Hf38": 0.16, "O94": 0.07, "O82": 0.06}}, {"eV": 5.86, "spin": "down", "filling": 0.0, "share_on_the_near_atoms": 0.44, "largest_shares": {"Zr33": 0.15, "Hf38": 0.1, "Zr42": 0.09, "Zr31": 0.07}}], "included_correction_for_periodic_images_eV": 0.04, "near_atoms_angstrom": {"Hf47": [1.12, -1.43, 0.94], "Zr42": [-0.23, 2.01, 0.66], "Hf38": [-1.42, -0.3, -1.61], "O137": [-0.88, -1.81, 1.21], "O107": [-2.0, 1.41, -0.43], "Zr31": [1.71, 0.72, -1.8], "O82": [0.33, -0.71, -2.52], "O110": [2.51, -0.79, -0.55], "O94": [1.08, 2.45, -0.85], "O149": [-1.55, 0.89, 2.21], "O253": [0.63, -0.61, 2.82], "O227": [1.67, 1.84, 1.74], "O99": [-1.46, -2.39, -1.19], "Al180": [-1.15, -0.99, 2.84], "O120": [1.27, -2.98, -0.48], "O115": [-3.28, -0.81, -0.36], "Hf49": [-3.38, 0.65, 1.12], "O261": [2.92, -0.77, 2.13], "O70": [-1.77, 1.29, -3.21], "O112": [3.57, 1.54, -0.35], "O114": [-1.02, 3.82, -0.31], "O274": [1.51, -3.13, 2.07], "O131": [-0.65, 3.38, 2.2], "O80": [-2.89, -0.95, -3.03], "O68": [2.71, -0.97, -3.25], "O57": [1.47, 1.9, -3.64], "O74": [3.9, 1.3, -3.06]}}, "change of HSE06's formation energy in a cell of twice the area, eV": 0.01}, {"charge": "−2", "formation_energy_eV": {"HSE06": 16.88, "HISS": 18.91, "r²SCAN": 15.51}, "in_HSE06": {"net_spin_moment_mu_B": 0, "atoms": [{"atom": "Hf47", "bonds_angstrom": {"O137": 2.057, "O274": 2.089, "O120": 2.097, "O253": 2.118, "O110": 2.145, "O261": 2.248}, "iao_charge": 1.41, "iao_charge_in_the_clean_stack": 1.58}, {"atom": "Zr42", "bonds_angstrom": {"O94": 2.101, "O107": 2.174, "O131": 2.194, "O114": 2.214, "O227": 2.225, "O149": 2.447}, "iao_charge": 1.17, "iao_charge_in_the_clean_stack": 1.64}, {"atom": "Hf38", "bonds_angstrom": {"O82": 2.008, "O99": 2.178, "O80": 2.188, "O107": 2.197, "O70": 2.285, "O115": 2.342}, "iao_charge": 1.19, "iao_charge_in_the_clean_stack": 1.57}], "distances_across_the_defect_angstrom": {"Zr42–Hf38": 3.26, "Hf47–Zr42": 3.64, "Hf47–Hf38": 3.76}, "new_bonds_angstrom": {"Hf46–O94": 2.52}, "largest_move_of_a_host_atom_angstrom": {"within 5 Å": 0.62, "beyond": 0.27}, "localised_orbitals": [{"eV": 3.27, "spin": "both", "filling": 1.0, "share_on_the_near_atoms": 0.88, "largest_shares": {"Zr42": 0.21, "Zr31": 0.19, "Hf38": 0.17, "Hf47": 0.11}}, {"eV": 4.49, "spin": "both", "filling": 1.0, "share_on_the_near_atoms": 0.74, "largest_shares": {"Zr42": 0.18, "Zr31": 0.14, "Hf38": 0.14, "Zr33": 0.08}}], "included_correction_for_periodic_images_eV": 0.18, "near_atoms_angstrom": {"Hf47": [1.1, -1.42, 0.95], "Zr42": [-0.23, 1.95, 0.56], "Hf38": [-1.4, -0.22, -1.58], "O137": [-0.89, -1.85, 1.25], "Zr31": [1.67, 0.79, -1.77], "O107": [-2.15, 1.43, -0.33], "O82": [0.32, -0.62, -2.53], "O110": [2.48, -0.74, -0.54], "O149": [-1.57, 0.87, 2.3], "O94": [1.37, 2.54, -0.67], "O227": [1.65, 1.78, 1.74], "O99": [-1.43, -2.36, -1.17], "O253": [0.63, -0.65, 2.87], "O120": [1.29, -2.95, -0.47], "Al180": [-1.16, -1.01, 2.87], "O115": [-3.29, -0.84, -0.34], "Hf49": [-3.4, 0.63, 1.15], "O261": [2.91, -0.8, 2.14], "O70": [-1.77, 1.3, -3.24], "O114": [-0.95, 3.82, -0.37], "O274": [1.5, -3.14, 2.08], "O131": [-0.69, 3.38, 2.16], "O80": [-2.88, -0.93, -3.02]}}, "change of HSE06's formation energy in a cell of twice the area, eV": -0.03, "higher_forms_without_the_electronic_search": {"r²SCAN": [{"eV_higher": 0.47, "net_spin_moment_mu_B": 0}]}}], "agreement_of_the_functionals": {"formation_energies_of_one_sign": "5 of 5"}, "run_times": ["r²SCAN relaxation in our DFT code, 9 runs (284 to 285 atoms): 109 to 591 s each on 16 vCPUs (AMD EPYC, Intel Xeon).", "search of the defect's forms with the learned potential PET-MAD, 2 runs (284 atoms): 152 to 197 s each on 16 vCPUs (Intel Xeon).", "r²SCAN single point with a search for lower states in our DFT code (285 atoms): 318 s on 16 vCPUs (AMD EPYC).", "r²SCAN rough single points on the proposed forms in our DFT code (284 atoms): 127 s on 16 vCPUs (AMD EPYC 9755).", "relaxations with a learned potential, and not DFT, 9 runs (284 atoms): 7 to 23 s each on one shared H100.", "r²SCAN relaxation in our DFT code, 4 runs (284 to 285 atoms): 13 to 24 s each on one H100.", "r²SCAN single point with a search for lower states in our DFT code, 5 runs (284 atoms): 16 to 28 s each on one H100.", "HSE06 relaxation in our DFT code (285 atoms): 685 s on 16 vCPUs (AMD EPYC).", "HSE06 single point with a search for lower states in our DFT code (285 atoms): 51 s on one H200.", "HSE06 relaxation in our DFT code, 11 runs (284 to 570 atoms): 20 to 125 s each on one H100.", "HSE06 single point with a search for lower states in our DFT code, 11 runs (284 atoms): 48 to 67 s each on one H100.", "HISS single point with a search for lower states in our DFT code, 5 runs (284 atoms): 62 to 102 s each on one H100.", "HISS single point with a search for lower states in our DFT code (285 atoms): 72 s on one H200.", "TASK single point with a search for lower states in our DFT code, 5 runs (284 atoms): 17 to 28 s each on one H100.", "TASK single point with a search for lower states in our DFT code (285 atoms): 287 s on 16 vCPUs (AMD EPYC)."]}